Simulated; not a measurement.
{"formula": "Rb3AgF4", "space_group": "Pmn2_1", "property": "band gap", "method": {"name": "HSE06, without phonons or spin–orbit coupling, but for the values that name the coupling", "program": "dft"}, "notes": ["Coordinates of k are in the reciprocal axes of the conventional cell."], "structure": {"cell": {"a": 10.741, "b": 5.538, "c": 5.537}, "sites": [["Rb", "2a", 0, 0.2482, 0], ["Rb", "4b", 0.25, 0.2506, 0.4984], ["Ag", "2a", 0, 0.7304, 0.48], ["F", "2a", 0, 0.2832, 0.5021], ["F", "2a", 0, 0.7497, 0.0323], ["F", "4b", 0.2175, 0.753, 0.501]], "relaxed_in": "r²SCAN", "starting_structure": "a calculated one from the Alexandria database"}, "values": {"band_gap_eV": 4.27, "gap_type": "indirect", "valence_top_at": "zone-boundary point k = (0.5, 0.5, 0.5)", "conduction_bottom_at": "Γ", "least_direct_gap_eV": 4.77, "least_direct_gap_at": "Γ", "band_gap_with_spin_orbit_eV": 4.23}, "ground_state": {"method": "r²SCAN", "program": "dft", "energy_above_hull_meV_per_atom": 38, "band_gap_eV": 2.88, "magnetic_order": "none"}, "notes_on_the_results": {"notes": ["The gap with spin–orbit coupling is HSE06's, less the 0.04 eV that the coupling takes from the gap in r²SCAN on this structure."], "on_the_method": {"known_error": "In our tests on ten ionic halides to which it gave 4 to 6 eV, HSE06 was 1.1 to 2.6 eV narrower than the measured band gap."}}, "run_times": {"this_property": ["HSE06 single point (16 atoms, 32 k-points): 27 s on 16 vCPUs (Intel Xeon).", "r²SCAN+SOC single point with band energies (16 atoms, 36 k-points, with a search for the band edges over many further k-points): 39 s on 16 vCPUs (AMD EPYC).", "Together these used 18 vCPU-minutes.", "Of these, the runs added for a study of the band edges with spin–orbit coupling (methods run: r²SCAN+SOC) used 10 vCPU-minutes.", "A calculation may also rest on runs that weren't added for it."]}}